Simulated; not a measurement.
{"formula": "YMgPdZn", "space_group": "F-43m", "property": "orbital make-up of the electronic states", "method": {"name": "r²SCAN, with Löwdin's projections of the states", "program": "our DFT code", "known_error": "In our tests on 61 crystals, our DFT code and VASP agreed within 0.05 eV on a centre and 1 point on a share nine times in ten, but another choice of orbitals often changes a share by 10 to 60% of itself, and typically moves a centre by 0.1 eV, or by 0.3 for an early metal's d and 0.7 for a metal's p."}, "notes": ["Our DFT code projects the states on free atoms' orbitals, made orthogonal by Löwdin's method, and our own script averages over energy, so counts and shares are approximate.", "A shell's centre is the mean energy of the middle 80% of its filled states, over all its element's atoms, and its marks are the means around their 10% and 90% points. Its count includes its share of the bonds, so a formally empty shell has one too.", "In our tests against measurement (in arXiv:1505.05245 and arXiv:2007.11150), r²SCAN put the d states of Zn and Cd 1.6 to 3.2 eV too high.", "Energies are from the Fermi level, and states are counted down to −12 eV, or −17 for Y 4d and Zn 3d. A shell may have gaps between its marks, so its centre is a mean and needn't be a level. Weight in a distant band can pull a mark far out, and the centre too.", "Densities of states are of both spins, and are converged to about 5%, except beside narrow peaks and in dips. Those at the Fermi level are averaged over about 0.1 eV, so beside a steep edge they take in its tail.", "The rest of the states lies in shells that aren't named, such as most elements' outer s, or in no orbital, as between the atoms. Most metals' empty p shells aren't projected on, so their neighbours' counts and shares take in part of that weight.", "The d shell of Y is wide enough to take in part of the neighbours' states, so its weight in the filled states and at the Fermi level can be too high."], "values": {"filled_shells": {"Y 4d": {"electrons_per_atom": 2.6, "centre_eV": -2.0, "lower_mark_eV": -4.7, "upper_mark_eV": -0.2}, "Pd 4d": {"electrons_per_atom": 9.4, "centre_eV": -3.07, "lower_mark_eV": -3.8, "upper_mark_eV": -2.2}, "Zn 3d": {"electrons_per_atom": 10.0, "centre_eV": -7.38, "lower_mark_eV": -7.4, "upper_mark_eV": -7.3}}, "states_at_the_fermi_level_per_eV_per_atom": 0.56, "mean_states_per_eV_per_atom_in_ranges_from_the_fermi_level": {"−1.5 to 0 eV": 0.47, "−0.3 to 0 eV": 0.59, "0 to 0.3 eV": 0.58, "0 to 1.5 eV": 0.37}, "shares_at_the_fermi_level_percent": {"Y 4d": 52, "Pd 4d": 9, "the rest": 39}, "states_at_the_fermi_level_per_eV_per_atom_of_its_element": {"Y 4d": 1.15, "Pd 4d": 0.19, "Zn 3d": 0.011}}, "structure": {"cell": {"a": 6.763}, "sites": [["Y", "4a", 0, 0, 0], ["Mg", "4b", 0.5, 0.5, 0.5], ["Pd", "4c", 0.25, 0.25, 0.25], ["Zn", "4d", 0.75, 0.75, 0.75]], "relaxed_in": "r²SCAN", "starting_structure": "a calculated one from the Alexandria database"}, "ground_state": {"method": "r²SCAN", "program": "our DFT code", "energy_above_hull_meV_per_atom": 64, "magnetic_order": "none"}, "notes_on_the_results": {"notes": ["Within 1.5 eV of the Fermi level the density of states, per eV and atom and averaged over about 0.1 eV, is highest (0.68) at −0.40 eV. Within 1.5 eV of the Fermi level it is lowest (0.21) at +0.90 eV."]}, "run_times": {"this_property": ["Our DFT code, r²SCAN single point with density of states (4 atoms, 9×9×9 k-mesh, 17×17×17 k-mesh for the density of states): 17 s on 4 vCPUs (AMD EPYC)."]}}